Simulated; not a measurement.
{"material": "amorphous Ge₂₉Ga₁₄Te₅₇", "family": "chalcogenide glasses", "design": {"Ge": 29, "As": 0, "Sb": 0, "Si": 0, "Ga": 14, "chalcogens": {"Te": 100}}, "nominal_atomic_percent": {"Ge": 29, "Ga": 14, "Te": 57.0}, "method": "A learned potential (a NEP fitted to r²SCAN-D3) cooled 16 melts of about 400 atoms from 1400 K at 0.5 K/ps in LAMMPS. The melts were cooled under 0.1 GPa, which was then released. The densities and neighbours are the potential's, at 300 K, over the 16 that stayed amorphous. The mean coordination counts an atom's neighbours, which lie within 1.18 times the sum of the covalent radii. The neighbours are counted in the same way. The rest are means over small cells, which the potential quenched faster. r²SCAN-D3 in the DFT code relaxed the atoms without spin, in a cell whose volume the potential had set, and HSE06 was run on the result. A gap lies between a cell's highest filled and lowest empty levels at Γ. The gap without tail states leaves about four orbitals per hundred atoms out of each band. The formation energy is from the elements' crystals, with no correction. The quench is many orders of magnitude faster than any real melt's, and the glass has no hydrogen or pores, so a deposited film may be denser or lighter. This composition may crystallise or unmix when it is really melted. In tests r²SCAN-D3 lowered the potential's resting cells by 20 to 75 meV/atom, so the potential's structures are approximate.", "check_against_measurements": {"summary": "This method's density was compared with 44 bulk chalcogenide glasses. It was 5% low on average and 12% low at worst, and a change between any two was off by 4.4% (root mean square). Between like glasses of one series it did no better than keeping the volume of an atom constant. The error follows the composition, for a reason that is unchecked. Ge–As–Se glasses with at most 25% Ge and at least 60% Se were 6 to 10% too light and GeS₂ 12%, while selenides with 33 to 40% Ge were within 2%, glasses with Ga within about 3%, and tellurides 0 to 5% too light. The number density is the same quantity over the known mean mass, so it has the same errors. No deposited film was compared, and nor was any gap, formation energy or coordination number.", "properties": {"density": {"bar": "met", "least_change_taken_as_resolved": "13%"}, "number density": {"bar": "met", "least_change_taken_as_resolved": "13%"}}}, "density_g_per_cm3": {"mean": 5.292, "standard_error": 0.011}, "atoms_per_nm3": {"mean": 30.777, "standard_error": 0.062}, "mean_coordination": {"mean": 3.038, "standard_error": 0.009}, "formation_energy_ev_per_atom": {"mean": -0.054, "standard_error": 0.002}, "r2scan_gap_ev": {"mean": 0.373, "standard_error": 0.055}, "r2scan_gap_without_tail_states_ev": {"mean": 0.987, "standard_error": 0.033}, "hse06_gap_ev": {"mean": 0.593, "standard_error": 0.066}, "hse06_gap_without_tail_states_ev": {"mean": 1.311, "standard_error": 0.037}, "each_glass_density_g_per_cm3": [5.237, 5.287, 5.297, 5.255, 5.343, 5.35, 5.215, 5.305, 5.278, 5.361, 5.336, 5.247, 5.286, 5.33, 5.269, 5.282], "neighbours": {"Ga": {"Ga": {"number": 0.002, "distance_angstrom": 2.446}, "Ge": {"number": 0.104, "distance_angstrom": 2.522}, "Te": {"number": 3.895, "distance_angstrom": 2.654}}, "Ge": {"Ga": {"number": 0.05, "distance_angstrom": 2.522}, "Ge": {"number": 0.637, "distance_angstrom": 2.567}, "Te": {"number": 2.934, "distance_angstrom": 2.741}}, "Te": {"Ga": {"number": 0.957, "distance_angstrom": 2.654}, "Ge": {"number": 1.493, "distance_angstrom": 2.741}, "Te": {"number": 0.055, "distance_angstrom": 2.962}}}, "small_cells": {"asked": 6, "relaxed": 6, "with_hse06": 6, "whose_relaxation_ended_early": 0, "with_crystalline_order": 0}, "run_times": ["a learned potential's quench at 0.5 K/ps in LAMMPS, 4 melts to a run, 4 runs (400 atoms): 4,576 to 5,811 s each on 4 vCPUs (AMD EPYC, Intel Xeon).", "a learned potential's quench of 6 small cells in LAMMPS (83 atoms): 187 s on 4 vCPUs (AMD EPYC).", "r²SCAN-D3 relaxation, 6 runs (78 to 83 atoms): 119 to 436 s each on 16 vCPUs (AMD EPYC).", "r²SCAN-D3 single point, 6 runs (78 to 83 atoms): 12 to 15 s each on 16 vCPUs (AMD EPYC, Intel Xeon).", "HSE06 single point, 6 runs (78 to 83 atoms): 28 to 66 s each on 16 vCPUs (AMD EPYC, Intel Xeon)."]}